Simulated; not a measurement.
{"formula": "HgCd2Te3", "space_group": "Cc", "property": "Pockels effect", "method": {"name": "r²SCAN perturbation theory for χ⁽²⁾, the Raman tensors and the Born charges, and r²SCAN+rVV10 finite displacements for the vibrations at Γ, in a clamped cell at 0 K and at low optical frequency", "program": "The DFT code, with our own scripts for combining those by Veithen, Gonze and Ghosez's formula", "known_error": "The error of these figures isn't known, since our tests against measurement counted no such run."}, "notes": ["If spin–orbit coupling, which this response leaves out, makes the real gap narrower than r²SCAN's is without it, the electrons' response is probably larger, and if it closes or inverts the gap these values don't hold.", "The remaining notes are on the crystal's structure and ground state.", "The ground state's two gaps alone don't show whether spin–orbit coupling has inverted the bands.", "Without spin–orbit coupling, a narrow gap in r²SCAN+rVV10 of a compound of Sb, Te, Hg or Tl can be too wide as well as too narrow.", "With spin–orbit coupling a gap in r²SCAN+rVV10 is usually too narrow, unless the bands are inverted, so it needn't be nearer the real one than the gap without."], "caution": "Some of these results are doubtful; see the notes after them.", "values": {"largest_r_pm_per_V": null, "largest_n3r_pm_per_V": null, "largest_n3r_over_the_permittivity_along_the_field_pm_per_V": null}, "structure": {"cell": {"a": 7.985, "b": 13.828, "c": 7.989, "beta": 109.52}, "sites": [["Hg", "4a", 0, 0.0832, 0], ["Cd", "4a", -0.0007, 0.4168, 0.0005], ["Cd", "4a", 0.0005, 0.25, 0.5005], ["Te", "4a", 0.3751, 0.2497, 0.6261], ["Te", "4a", 0.3744, 0.4164, 0.1247], ["Te", "4a", 0.3759, 0.0835, 0.126]], "relaxed_in": "r²SCAN+rVV10", "starting_structure": "a calculated one from the Alexandria database"}, "ground_state": {"method": "r²SCAN+rVV10", "program": "dft", "energy_above_hull_meV_per_atom": 4, "magnetic_order": "none"}, "notes_on_the_results": {"notes": ["This run failed a check, so its figures are only in these notes, as calculated, and aren't given as values. In r²SCAN+rVV10 the least direct gap is only 0.61 eV, under our limit of 0.7 eV, below which a response of third order depends strongly on the gap, and may not be converged.", "The electrons' response keeps r²SCAN's own gap, which is about 0.6 eV on its k-mesh, though a mesh can miss the band edges. The cell is clamped, as above its acoustic resonances, so the part that a piezoelectric strain adds is left out.", "r in pm/V, with its electrons' and its ions' parts in brackets, and x along a, y along b and z normal to both: r₃₃ = +11.8 (+9.49, +2.29), r₂₁ = +8.33 (+6.72, +1.61), r₆₂ = +8.04 (+6.71, +1.33), r₁₁ = −7.98 (−6.75, −1.23), r₂₃ = −5.99 (−4.81, −1.18), r₅₁ = −5.82 (−4.74, −1.08), and the other independent entries are smaller.", "The largest coefficient for any polarisation of the light and direction of the field is 11.8 pm/V, for light polarised at θ = 2° from z and φ = 0° from x, and a field at θ = 4° from z and φ = 180° from x. The clamped permittivity along that field is 14.0.", "Of that coefficient, taken as positive, the electrons give +9.48 pm/V and the ions +2.32. The ions' largest parts come from the vibrations at 27 cm⁻¹ (+1.37 pm/V, with its kinetic energy 40% on Hg, 31% on Te and 29% on Cd) and 123 cm⁻¹ (+0.56 pm/V, with 78% on Te and 15% on Hg).", "The electrons' refractive index n at low frequency is 3.028 for light polarised at θ = 79° from z and φ = 0° from x; 3.029 along b; 3.049 at θ = 11° from z and φ = 180° from x (x lies along a, and z is normal to a and b). A field E changes the refractive index n by −n³rE/2.", "The product n³r reaches 334 pm/V, for about the same light and field as r.", "The ratio of n³r to the clamped permittivity along the field reaches 23.8 pm/V, for about the same light and field as r."]}, "run_times": {"this_property": ["r²SCAN DFPT Raman tensors and χ⁽²⁾ with their ground state (12 atoms, 3×3×3 k-mesh, 252-point k-mesh for the density and further k-points of its own for the field's response): 84 min on 16 vCPUs (AMD EPYC).", "r²SCAN+rVV10 finite-difference Γ-point phonons with their ground state (12 atoms, 96 k-points): 8.7 min on 16 vCPUs (AMD EPYC).", "r²SCAN DFPT permittivity and Born charges with their ground state (12 atoms, 96 k-points, further k-points of its own for the field's response): 4.5 min on 16 vCPUs (AMD EPYC).", "Together these used 26 vCPU-hours."]}}